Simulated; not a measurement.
{"formula": "Sr2IrAuN", "space_group": "P4/mmm", "property": "plasma frequency and Fermi velocity", "method": {"name": "r²SCAN", "program": "The DFT code and BoltzTraP2 26.3.1", "known_error": "In our tests on 28 metals, its plasma frequencies missed the measured ones by 13% in the median and were mostly too high, most of all in the magnets Fe and FeSn, at 1.7 and 2.6 times the measured."}, "notes": ["BoltzTraP2 interpolated the bands from 441 irreducible k-points. The sums over the Fermi surface are at 300 K, without spin–orbit coupling. The plasma frequency is Drude's, unscreened. All electrons are taken to have one mean free path λ, which isn't calculated. Correlations that make electrons heavier are left out."], "values": {"plasma_frequency_eV": 4.96, "rms_fermi_velocity_1e5_m_per_s": 7.55, "resistivity_times_mean_free_path_1e-16_ohm_m2": 15.6, "lowest_plasma_frequency_eV": 3.5, "highest_plasma_frequency_eV": 7.03, "resistivity_times_mean_free_path_along_best_axis_1e-16_ohm_m2": 8.39, "resistivity_times_mean_free_path_along_worst_axis_1e-16_ohm_m2": 27.3}, "structure": {"cell": {"a": 5.418, "c": 3.759}, "sites": [["Sr", "2e", 0, 0.5, 0.5], ["Ir", "1a", 0, 0, 0], ["Au", "1c", 0.5, 0.5, 0], ["N", "1b", 0, 0, 0.5]], "relaxed_in": "r²SCAN", "starting_structure": "a calculated one from the Open Quantum Materials Database"}, "ground_state": {"method": "r²SCAN", "program": "dft", "energy_above_hull_meV_per_atom": 0, "magnetic_order": "none"}, "notes_on_the_results": {"notes": ["The plasma frequency is 3.50 eV in the ab plane and 7.03 along c, with a root mean square of 4.96. On their own k-mesh, these sums have 0.36 states per eV and atom at the Fermi level.", "The resistivity times λ is 27.3 × 10⁻¹⁶ Ω m² in the ab plane and 8.39 along c, with a harmonic mean of 15.6."]}, "run_times": {"this_property": ["r²SCAN single point with band energies, 4 runs (5 atoms, 384 k-points): from 13 s (bands at 80 k-points) to 29 s (bands at 320 k-points) on 4 vCPUs (AMD EPYC), summing to 74 s.", "r²SCAN single point with band energies (5 atoms, 384 k-points, bands at 441 k-points): 7 s on 16 vCPUs (AMD EPYC).", "BoltzTraP2, band interpolation and Boltzmann transport, 3 runs (5 atoms, 4 bands): from 7 s (441 irreducible k-points) to 10 s (80 irreducible k-points) on 4 vCPUs (AMD EPYC), summing to 25 s.", "Together these used 8.5 vCPU-minutes."]}}